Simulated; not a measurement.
{"formula": "Sr3AlP3", "space_group": "Cmce", "property": "point defect", "of": {"defect": "Li on Sr's site", "site": ["Sr", "8f", 0, 0.1688, 0.1529]}, "method": {"name": "HSE06 supercell at one k-point, with the atoms held where r²SCAN+rVV10 left them after a search in PBEsol, and corrected for its size", "program": "VASP 6.6.1, with our DFT code for the band gap and the permittivities, and pydefect 0.10.1 for the correction", "known_error": "Only two deep acceptors' levels were checked, which were 0.06 and 0.13 eV deeper than measured; it binds localised holes less deeply than our study in r²SCAN, by up to 2 eV in the widest gaps."}, "notes": ["Charges from +3 to −1 were calculated, in a supercell of 56 atoms whose images lie 9.9 Å apart. There, at one mean-value k-point, away from Γ, VASP relaxed 16 defect structures with PBEsol, and then, with r²SCAN+rVV10, the best at each charge that the defect held. A relaxation stops, often at its first step in the second functional, once it is predicted to gain under 4 meV more in the first or 8 meV in the second, and that gain is counted. One that runs out of steps may have up to 50 meV left. The size correction (after Kumagai and Oba) uses a static permittivity of 14.5 to 16.3 by axis. Of two sites it is on the one that is lowest at a charge of −1, by 0.12 eV in PBEsol. Its other charges were started only there, and on another site its levels may differ.", "Only the nearest neighbours are listed, so longer bonds may be left out.", "The remaining notes are on the crystal's structure and ground state.", "The gap in r²SCAN+rVV10 is typically 20 to 30% too narrow, by our tests."], "caution": "Some of these results are doubtful; see the notes after them.", "values": {"host_band_gap_eV": 1.79, "stable_charges": [0, -1], "further_charges_may_be_stable": true, "transition_levels": [{"charges": "0/-1", "above_valence_band_eV": null, "below_conduction_band_eV": null}]}, "structure": {"cell": {"a": 18.642, "b": 6.435, "c": 12.372}, "sites": [["Sr", "8f", 0, 0.1688, 0.1529], ["Sr", "16g", 0.1772, 0.1848, 0.8684], ["Al", "8d", 0.4159, 0, 0], ["P", "8f", 0, 0.2075, 0.4003], ["P", "16g", 0.1576, 0.2004, 0.6189]], "relaxed_in": "r²SCAN+rVV10", "starting_structure": "a calculated one from the Alexandria database"}, "ground_state": {"method": "r²SCAN+rVV10", "program": "our DFT code", "energy_above_hull_meV_per_atom": 0, "magnetic_order": "none"}, "notes_on_the_results": {"notes": ["VASP then ran HSE06 on three of the defect's structures and on the perfect cell, with the atoms held. Those are the states that were stable in r²SCAN or might become so, and the hybrid hasn't tested any other charge. The valence-band top is the perfect cell's highest level, moved by r²SCAN's step from its k-point to the true top, and the gap of 1.8 eV is HSE06's by our DFT code.", "A carrier is widely spread in the hybrid. In so small a cell its exchange with itself and the size correction then make its level too deep, so that isn't settled. In our tests such acceptors came out 0.15 to 0.35 eV deeper than measured.", "As the Fermi level rises through the gap, the defect's charge goes from 0 to −1. (0/−1) isn't settled, and came out 0.30 eV above the valence-band top and 1.49 eV below the conduction-band bottom. No positive state was found to be stable in the gap (but no starting structure put a second hole into the first one's distortion).", "Counting from the valence-band top, the study from r²SCAN+rVV10's energies, in the same gap, has (0/−1) at 0.39 eV. That study's energy at a charge of 0 isn't plain r²SCAN's, whose self-interaction tends to spread a carrier. The trapped hole's energy is taken from its orbital, as calculated in the same structure without that carrier.", "At a charge of −1, it has 6 P at 2.93 to 3.68 Å and 2 Al at 3.15 to 3.17 Å, where Sr had 6 P at 3.04 to 3.53 Å and 2 Al at 3.25 Å. At a charge of 0, with one unpaired electron and 56% of the atoms' spin on one P, it has 4 P at 2.71 to 3.30 Å and 2 Al at 2.98 to 3.30 Å, where Sr had 6 P at 3.04 to 3.53 Å and 2 Al at 3.25 Å (of which 2 P are now 3.60 to 3.80 Å away), and lies 0.5 Å off the site.", "At a charge of 0 a carrier has a wide orbital, which in so small a cell gains up to 0.09 eV too much by exchange with itself, so it may be bound that much less. With self-interaction taken out, the study in r²SCAN traps a hole 0.39 eV from the valence-band top, at a charge of 0. Methods can differ by half an eV or more on such a carrier, even on one structure.", "The remaining notes are on the crystal's structure and ground state.", "Learned potentials relaxed some other structures of this formula and put them higher, and DFT didn't calculate them, so one may still be lower."]}, "run_times": {"this_property": ["Our DFT code, r²SCAN single point (28 atoms, 12 k-points): 15 s on 4 vCPUs (AMD EPYC).", "Our DFT code, r²SCAN single point (28 atoms, 48 k-points): 19 s on 16 vCPUs (AMD EPYC).", "Our DFT code, r²SCAN single point with band energies (28 atoms, 12 k-points, bands at 31 k-points): 17 s on 16 vCPUs (AMD EPYC).", "Our DFT code, r²SCAN single point with band energies (28 atoms, 12 k-points, bands at 4 k-points): 19 s on 4 vCPUs (AMD EPYC).", "Our DFT code, HSE06 single point (28 atoms, 12 k-points): 90 s on 32 vCPUs (AMD EPYC).", "Our DFT code, r²SCAN single point with band energies (28 atoms, 45 k-points, bands at 4 k-points): 10 s on 16 vCPUs (AMD EPYC).", "Our DFT code, r²SCAN DFPT Γ-point phonons, permittivity and Born charges with their ground state (28 atoms, 45 k-points, further k-points of its own for the field's response): 3.6 min on 16 vCPUs (AMD EPYC).", "pydefect, finite-size charge corrections, 26 runs: 2 to 5 s each on 4 vCPUs, summing to 74 s.", "Its runs, timed or not, include those on the perfect crystal, and the semilocal search for the defect's structures."]}}